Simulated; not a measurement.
{"formula": "TaRh5", "space_group": "Cmmm", "property": "band gap", "method": {"name": "HSE06, without phonons or spin–orbit coupling", "program": "dft", "known_error": "In our tests HSE06 closed several narrow gaps, of up to 0.3 eV, and an optical one of 0.75 eV. A zero can also be false where the real crystal has a lower symmetry."}, "values": {"band_gap_eV": 0.0, "band_gap_with_spin_orbit_eV": null}, "structure": {"cell": {"a": 3.848, "b": 11.504, "c": 3.862}, "sites": [["Ta", "2a", 0, 0, 0], ["Rh", "2c", 0.5, 0, 0.5], ["Rh", "4i", 0, 0.3375, 0], ["Rh", "4j", 0, 0.1681, 0.5]], "relaxed_in": "r²SCAN", "starting_structure": "a calculated one from the Alexandria database"}, "ground_state": {"method": "r²SCAN", "program": "dft", "energy_above_hull_meV_per_atom": 12, "band_gap_eV": 0.0, "band_gap_with_spin_orbit_eV": 0.0, "magnetic_order": "none"}, "notes_on_the_results": {"notes": ["HSE06 with spin–orbit coupling wasn't run, since so plain a metal would have no gap with it either."]}, "run_times": {"this_property": ["HSE06 single point with band energies (6 atoms, 300 k-points, bands at 11 k-points): 22 s on 16 vCPUs (AMD EPYC)."]}}